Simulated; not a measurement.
{"formula": "LiTl2CuTe2", "space_group": "Ibam", "property": "orbital make-up of the electronic states", "method": {"name": "r²SCAN+rVV10, with Löwdin's projections of the states", "program": "our DFT code", "known_error": "In our tests on 61 crystals, our DFT code and VASP agreed within 0.05 eV on a centre and 1 point on a share nine times in ten, but another choice of orbitals often changes a share by 10 to 60% of itself, and typically moves a centre by 0.1 eV, or by 0.3 for an early metal's d and 0.7 for a metal's p."}, "notes": ["Our DFT code projects the states on free atoms' orbitals, made orthogonal by Löwdin's method, and our own script averages over energy, so counts and shares are approximate.", "A shell's centre is the mean energy of the middle 80% of its filled states, over all its element's atoms, and its marks are the means around their 10% and 90% points. Its count includes its share of the bonds, so a formally empty shell has one too.", "Energies are from the valence-band top, and states are counted down to −12 eV, or −17 for Tl 6s, Tl 6p, Te 5s and Te 5p. A shell may have gaps between its marks, so its centre is a mean and needn't be a level. Weight in a distant band can pull a mark far out, and the centre too.", "The shares of the highest filled and the lowest empty state are means over any states that are degenerate with them. Those within 0.3 eV can differ, since a flatter band nearby can outweigh that state.", "The rest of the states lies in shells that aren't named, such as most elements' outer s, or in no orbital, as between the atoms. Most metals' empty p shells aren't projected on, so their neighbours' counts and shares take in part of that weight.", "These states are calculated without spin–orbit coupling, which would split Te 5p and Tl 6p.", "The remaining notes are on the crystal's structure and ground state.", "r²SCAN+rVV10 puts Cu's and Ag's filled d levels too high, so such a compound's gap is typically 0.6 to 1.1 eV too narrow, and can close.", "With spin–orbit coupling a gap in r²SCAN+rVV10 is usually too narrow, so it needn't be nearer the real one than the gap without."], "structure": {"cell": {"a": 6.507, "b": 15.294, "c": 6.501}, "sites": [["Li", "4a", 0, 0, 0.25], ["Tl", "8j", 0.247, 0.3304, 0], ["Cu", "4b", 0.5, 0, 0.25], ["Te", "8j", 0.2365, 0.5973, 0]], "relaxed_in": "r²SCAN+rVV10", "starting_structure": "a calculated one from the Alexandria database"}, "values": {"filled_shells": {"Tl 6s": {"electrons_per_atom": 1.9, "centre_eV": -5.21, "lower_mark_eV": -6.5, "upper_mark_eV": -1.6}, "Tl 6p": {"electrons_per_atom": 1.1, "centre_eV": null, "lower_mark_eV": null, "upper_mark_eV": -0.9}, "Cu 3d": {"electrons_per_atom": 9.8, "centre_eV": -2.01, "lower_mark_eV": -3.0, "upper_mark_eV": -0.9}, "Te 5s": {"electrons_per_atom": 1.7, "centre_eV": -11.03, "lower_mark_eV": -11.9, "upper_mark_eV": -7.8}, "Te 5p": {"electrons_per_atom": 4.7, "centre_eV": -2.4, "lower_mark_eV": -5.1, "upper_mark_eV": -0.5}}, "shares_within_0.3_eV_of_the_valence_band_top_percent": {"Te 5p": 61, "Cu 3d": 21, "Tl 6s": 10, "Tl 6p": 5, "Te 5s": 1, "the rest": 3}, "shares_within_0.3_eV_of_the_conduction_band_bottom_percent": {"Tl 6p": 75, "Te 5s": 7, "Te 5p": 5, "Cu 3d": 3, "Tl 6s": 2, "the rest": 8}, "shares_of_the_highest_filled_state_percent": {"Te 5p": 67, "Cu 3d": 17, "Tl 6s": 13, "the rest": 3}, "shares_of_the_lowest_empty_state_percent": {"Tl 6p": 78, "Te 5s": 8, "Cu 3d": 4, "Tl 6s": 2, "Te 5p": 2, "the rest": 6}}, "ground_state": {"method": "r²SCAN+rVV10", "program": "our DFT code", "energy_above_hull_meV_per_atom": 50, "magnetic_order": "none"}, "notes_on_the_results": {"notes": ["Part of Tl 6p lies far down, among the s bands, which pull its lower mark down to −10.9 eV, and can pull its centre too, which comes out at −3.80 eV, so neither is given as a value."]}, "run_times": {"this_property": ["Our DFT code, r²SCAN+rVV10 single point with density of states (12 atoms, 5×5×5 k-mesh, 10×10×10 k-mesh for the density of states): 46 s on 16 vCPUs (Intel Xeon)."]}}